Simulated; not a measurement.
{"formula": "Sc5Mo2C7", "space_group": "Cmmm", "property": "orbital make-up of the electronic states", "method": {"name": "r²SCAN, with Löwdin's projections of the states", "program": "our DFT code", "known_error": "In our tests on 61 crystals, our DFT code and VASP agreed within 0.05 eV on a centre and 1 point on a share nine times in ten, but another choice of orbitals often changes a share by 10 to 60% of itself, and typically moves a centre by 0.1 eV, or by 0.3 for an early metal's d and 0.7 for a metal's p."}, "notes": ["Our DFT code projects the states on free atoms' orbitals, made orthogonal by Löwdin's method, and our own script averages over energy, so counts and shares are approximate.", "A shell's centre is the mean energy of the middle 80% of its filled states, over all its element's atoms, and its marks are the means around their 10% and 90% points. Its count includes its share of the bonds, so a formally empty shell has one too.", "Energies are from the Fermi level, and states are counted down to −17 eV. A shell may have gaps between its marks, so its centre is a mean and needn't be a level. Weight in a distant band can pull a mark far out, and the centre too.", "Densities of states are of both spins, and are converged to about 5%, except beside narrow peaks and in dips. Those at the Fermi level are averaged over about 0.1 eV, so beside a steep edge they take in its tail.", "The rest of the states lies in shells that aren't named, such as most elements' outer s, or in no orbital, as between the atoms. Most metals' empty p shells aren't projected on, so their neighbours' counts and shares take in part of that weight.", "The d shell of Sc is wide enough to take in part of the neighbours' states, so its weight in the filled states and at the Fermi level can be too high."], "values": {"filled_shells": {"Sc 3d": {"electrons_per_atom": 1.8, "centre_eV": -2.53, "lower_mark_eV": -8.0, "upper_mark_eV": -0.4}, "Mo 4d": {"electrons_per_atom": 5.0, "centre_eV": -3.1, "lower_mark_eV": -7.7, "upper_mark_eV": -0.5}, "C 2p": {"electrons_per_atom": 3.3, "centre_eV": -3.79, "lower_mark_eV": -7.9, "upper_mark_eV": -1.6}}, "states_at_the_fermi_level_per_eV_per_atom": 0.2, "mean_states_per_eV_per_atom_in_ranges_from_the_fermi_level": {"−1.5 to 0 eV": 0.41, "−0.3 to 0 eV": 0.34, "0 to 0.3 eV": 0.24, "0 to 1.5 eV": 0.25}, "shares_at_the_fermi_level_percent": {"Sc 3d": 40, "Mo 4d": 36, "C 2p": 17, "the rest": 7}, "states_at_the_fermi_level_per_eV_per_atom_of_its_element": {"Sc 3d": 0.23, "Mo 4d": 0.51, "C 2p": 0.067}}, "structure": {"cell": {"a": 7.879, "b": 13.838, "c": 3.227}, "sites": [["Sc", "2a", 0, 0, 0], ["Sc", "8q", 0.2101, 0.3722, 0.5], ["Mo", "4i", 0, 0.2126, 0], ["C", "2b", 0.5, 0, 0], ["C", "4e", 0.25, 0.25, 0], ["C", "4g", 0.3296, 0, 0], ["C", "4j", 0, 0.1171, 0.5]], "relaxed_in": "r²SCAN", "starting_structure": "a calculated one, made by putting other elements into a structure from the Materials Project or the Crystallography Open Database and relaxing it with the learned potential PET-OMat"}, "ground_state": {"method": "r²SCAN", "program": "our DFT code", "energy_above_hull_meV_per_atom": 0, "magnetic_order": "none"}, "notes_on_the_results": {"notes": ["Within 1.5 eV of the Fermi level the density of states, per eV and atom and averaged over about 0.1 eV, is highest (0.62) at −0.45 eV. It stays above half of that from −1.23 to −0.12 eV. Within 1.5 eV of the Fermi level it is lowest (0.20) at −1.40 eV."]}, "run_times": {"this_property": ["Our DFT code, r²SCAN single point with density of states (14 atoms, 275 k-points, 2,000-point k-mesh for the density of states): 29 s on 16 vCPUs (AMD EPYC)."]}}